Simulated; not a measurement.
{"material": "Ag(111) on YF₃(111) (β-YF₃ structure)", "family": "metal films on oxides and halides", "design": {"metal": "Ag(111)", "substrate": "YF3(111)"}, "interface": "Ag(111) on YF₃(111) (β-YF₃ structure)", "metal_structure": "fcc", "model": "A clean film on a clean face, at 0 K. It is strained to a common cell with at least six of its atoms to a layer, and never to a smaller one or a multiple of that, even where the two lattices match, so it usually meets the face at many different sites. The work of adhesion is the work to part them, or twice the metal's surface energy if that is less. The contact angle follows from it by the Young–Dupré equation.", "method": "r²SCAN+rVV10 with PAW at 450 eV, in the DFT code. The learned potential PET-MAD searched for the face's reconstruction and the film's placing, and DFT relaxed the lowest that it found, with the ceramic's lower half held and the film's outer layers rigid. There is no dipole correction. Each material's crystal and surface energy, and an insulator's band edges, were calculated once beforehand, and aren't among this design's timed runs.", "check_against_measurements": {"summary": "The work of adhesion was compared with published wetting, mostly read at second hand (Harding 1970, Ogino 1973, Li 1992, Gladkikh 2015, and others). Nearly all is of liquid drops, whose works were divided by 0.78, the median ratio of the liquids' measured tensions to the calculated surface energies. On 46 pairs, changes were 0.73 J/m² off, against 0.84 for predicting none, but changes of substrate alone were no better than predicting none, and Fe, Co and Ni on silica came out about 1 J/m² too low. So the least change is supported only for a change of metal. A single contact angle, fitted to all pairs, does better, at 0.60. Pairs that reacted in the laboratory were left out, though some are allowed here, such as Ti on MgO. The angle was not scored, and the height and the barrier are unchecked. Three pairs that were found later, on Y₂O₃ and BaTiO₃, were missed by 0.4 to 0.6 J/m², and leave those figures nearly as they are. Only 16 of the listed crystals were compared, so the rest are unchecked, as are films of Sb, Bi and compounds.", "properties": {"work of adhesion": {"bar": "missed, with an error in a change of 0.73 J/m² where at most 0.45 was allowed, and 73% of signs right where 80% were needed", "least_change_taken_as_resolved": "0.8 J/m²"}}, "failed": {"a work of adhesion's change between two substrates": "an error in a change of 0.68 J/m², against a bar of 0.45 and 0.60 for predicting no change"}}, "work_of_adhesion_J_per_m2": 0.46, "work_to_part_J_per_m2": 0.46, "work_to_part_before_sides_relax_J_per_m2": 0.51, "work_to_part_by_PET_MAD_J_per_m2": 0.28, "contact_angle_degrees": 129, "metal_surface_energy_J_per_m2": 1.24, "ceramic_surface_energy_mean_of_both_faces_J_per_m2": 0.97, "first_layer_above_highest_ceramic_atom_angstrom": 2.18, "first_layer_to_nearest_ceramic_atom": {"Ag–F": {"least_angstrom": 2.37, "mean_angstrom": 2.99}, "Ag–Y": {"least_angstrom": 3.33, "mean_angstrom": 3.92}}, "in_the_top_angstrom_of_a_cell_of_the_bare_face": "4 F", "area_angstrom2": 119.0, "film_principal_strains": [0.0383, -0.0036], "angle_as_laid_between_film_shortest_in_plane_bond_and_face_shortest_repeat_degrees": 19.6, "k_mesh": [4, 2, 1], "electron_barrier_with_HSE06_edges_eV": 4.14, "ceramic_HSE06_gap_on_its_mesh_eV": 10.32, "barrier_range_over_the_middle_atoms_eV": 0.58, "barrier_definition": "The bulk's HSE06 conduction edge, lined up on the electrostatic potential at the slab's middle atoms, less the slab's r²SCAN+rVV10 Fermi level. The range is the span of those atoms' line-ups. That span is between single sites of a thin, relaxed slab, and isn't the mean's error. In 173 test designs the innermost atoms alone moved the mean by at most about 0.25 eV.", "bulk_HSE06_and_r2SCAN_edges_seconds_on_16_CPUs": 31, "crystals": ["YF₃ is indexed in Pnma, with a = 6.364 Å, b = 6.838 Å, c = 4.347 Å, as DFT relaxed it. It started from the Crystallography Open Database's entry 4124705, which PET-MAD relaxed first."], "structure_relaxed_by_PET_MAD": {"cell_angstrom": [[7.707, 0.0, 0.0], [-2.804, 15.446, 0.0], [0.0, 0.0, 29.637]], "elements": ["F", "F", "F", "F", "F", "F", "F", "F", "Y", "Y", "F", "F", "F", "F", "Y", "Y", "Y", "Y", "F", "F", "F", "F", "Y", "Y", "F", "F", "F", "F", "F", "F", "F", "F", "F", "F", "F", "F", "F", "F", "F", "F", "Y", "Y", "F", "F", "F", "F", "Y", "Y", "Y", "Y", "F", "F", "F", "F", "Y", "Y", "F", "F", "F", "F", "F", "F", "F", "F", "F", "F", "F", "F", "F", "F", "F", "F", "Y", "Y", "F", "F", "F", "F", "Y", "Y", "Y", "Y", "F", "F", "F", "F", "Y", "Y", "F", "F", "F", "F", "F", "F", "F", "F", "Ag", "Ag", "Ag", "Ag", "Ag", "Ag", "Ag", "Ag", "Ag", "Ag", "Ag", "Ag", "Ag", "Ag", "Ag", "Ag", "Ag", "Ag", "Ag", "Ag", "Ag", "Ag", "Ag", "Ag", "Ag", "Ag", "Ag", "Ag", "Ag", "Ag", "Ag", "Ag", "Ag", "Ag", "Ag", "Ag", "Ag", "Ag", "Ag", "Ag", "Ag", "Ag", "Ag", "Ag", "Ag", "Ag", "Ag", "Ag", "Ag", "Ag", "Ag", "Ag", "Ag", "Ag", "Ag", "Ag", "Ag", "Ag", "Ag", "Ag", "Ag", "Ag", "Ag", "Ag"], "positions_angstrom": [[-0.987, 6.795, 5.5], [1.465, 14.518, 5.5], [1.054, 1.328, 5.818], [3.506, 9.052, 5.818], [6.737, 3.662, 6.091], [1.482, 11.386, 6.091], [4.523, 5.338, 6.112], [-0.733, 13.062, 6.112], [4.762, 7.451, 6.529], [-0.494, 15.174, 6.529], [2.615, 3.462, 6.693], [5.067, 11.185, 6.693], [4.141, 1.261, 6.56], [-1.115, 8.984, 6.56], [0.454, 7.324, 7.004], [2.905, 15.047, 7.004], [4.776, 3.373, 7.166], [-0.479, 11.096, 7.166], [6.476, 1.601, 7.388], [1.22, 9.324, 7.388], [2.681, 6.955, 7.369], [-2.574, 14.678, 7.369], [0.62, 2.959, 7.475], [3.072, 10.682, 7.475], [0.86, 5.274, 7.773], [3.312, 12.997, 7.773], [6.22, 6.739, 8.098], [0.965, 14.462, 8.098], [2.011, 1.221, 8.188], [4.463, 8.944, 8.188], [6.459, 3.982, 8.595], [1.204, 11.705, 8.595], [4.11, 4.926, 8.676], [-1.146, 12.649, 8.676], [0.817, 7.484, 9.17], [3.269, 15.207, 9.17], [4.42, 2.166, 9.217], [-0.836, 9.89, 9.217], [1.962, 3.548, 9.325], [4.414, 11.272, 9.325], [2.243, 5.787, 9.659], [4.695, 13.51, 9.659], [0.08, 1.859, 9.786], [2.531, 9.582, 9.786], [4.093, 7.111, 9.885], [-1.162, 14.834, 9.885], [5.788, 5.578, 10.058], [0.533, 13.301, 10.058], [2.261, 1.57, 10.384], [4.716, 9.293, 10.378], [-1.278, 7.758, 10.627], [1.172, 15.486, 10.629], [0.278, 5.294, 10.681], [2.734, 13.015, 10.682], [5.824, 1.414, 10.771], [0.571, 9.135, 10.771], [6.108, 3.604, 11.179], [0.858, 11.326, 11.178], [3.65, 4.964, 11.301], [-1.587, 12.686, 11.291], [1.952, 7.382, 11.322], [4.401, 15.11, 11.326], [3.952, 2.243, 11.821], [-1.297, 9.955, 11.822], [1.588, 3.154, 11.937], [4.059, 10.877, 11.927], [6.053, 5.899, 12.323], [0.819, 13.628, 12.326], [1.85, 0.394, 12.404], [4.295, 8.107, 12.37], [7.169, 1.879, 12.728], [1.923, 9.601, 12.722], [-0.275, 4.166, 13.012], [2.208, 11.882, 12.996], [5.373, 0.173, 13.234], [0.118, 7.889, 13.193], [1.597, 5.504, 13.114], [4.073, 13.225, 13.104], [3.291, 3.808, 13.327], [-1.93, 11.526, 13.322], [2.314, 7.539, 13.468], [4.772, 15.263, 13.477], [3.914, 5.941, 14.01], [-1.317, 13.658, 13.985], [5.436, 3.688, 13.865], [0.211, 11.417, 13.853], [5.772, 7.441, 13.944], [0.521, 15.143, 13.971], [3.499, 1.856, 14.41], [-1.676, 9.571, 14.422], [1.287, 3.506, 14.512], [3.806, 11.205, 14.493], [-0.711, 5.741, 14.677], [1.799, 13.435, 14.65], [1.312, 0.499, 14.953], [3.792, 8.292, 14.863], [4.747, 13.889, 17.119], [9.724, 12.933, 17.087], [7.007, 11.964, 17.085], [5.143, 16.793, 17.125], [2.483, 15.806, 17.079], [7.489, 14.827, 17.224], [2.906, 18.719, 17.062], [7.928, 17.722, 17.049], [3.362, 21.607, 17.133], [8.348, 20.642, 17.084], [5.656, 19.668, 17.028], [3.804, 24.501, 17.072], [1.081, 23.523, 17.203], [6.066, 22.587, 17.07], [1.484, 26.457, 17.028], [6.476, 25.474, 17.097], [6.388, 13.504, 19.475], [3.672, 12.536, 19.423], [8.668, 11.587, 19.431], [6.835, 16.437, 19.453], [4.13, 15.452, 19.455], [9.137, 14.476, 19.474], [4.559, 18.36, 19.414], [1.844, 17.381, 19.43], [5.021, 21.218, 19.434], [2.286, 20.27, 19.439], [7.277, 19.298, 19.403], [5.436, 24.133, 19.443], [2.738, 23.17, 19.451], [7.712, 22.199, 19.458], [3.138, 26.062, 19.407], [0.441, 25.117, 19.436], [8.049, 13.145, 21.785], [5.334, 12.18, 21.785], [2.619, 11.214, 21.785], [8.487, 16.041, 21.785], [5.772, 15.076, 21.785], [3.057, 14.111, 21.785], [6.209, 17.972, 21.785], [3.494, 17.007, 21.785], [6.647, 20.868, 21.785], [3.932, 19.903, 21.785], [1.217, 18.938, 21.785], [7.085, 23.765, 21.785], [4.37, 22.799, 21.785], [1.655, 21.834, 21.785], [4.807, 25.695, 21.785], [2.092, 24.73, 21.785], [4.721, 13.789, 24.138], [9.713, 12.823, 24.138], [6.998, 11.858, 24.138], [5.158, 16.685, 24.138], [2.444, 15.72, 24.138], [7.436, 14.754, 24.138], [2.881, 18.616, 24.138], [7.873, 17.65, 24.138], [3.319, 21.512, 24.138], [8.311, 20.547, 24.138], [5.596, 19.581, 24.138], [3.757, 24.408, 24.138], [1.042, 23.443, 24.138], [6.034, 22.477, 24.138], [1.479, 26.339, 24.138], [6.472, 25.374, 24.138]]}, "structure_relaxed_by_DFT": {"cell_angstrom": [[7.707, 0.0, 0.0], [-2.804, 15.446, 0.0], [0.0, 0.0, 29.637]], "elements": ["F", "F", "F", "F", "F", "F", "F", "F", "Y", "Y", "F", "F", "F", "F", "Y", "Y", "Y", "Y", "F", "F", "F", "F", "Y", "Y", "F", "F", "F", "F", "F", "F", "F", "F", "F", "F", "F", "F", "F", "F", "F", "F", "Y", "Y", "F", "F", "F", "F", "Y", "Y", "Y", "Y", "F", "F", "F", "F", "Y", "Y", "F", "F", "F", "F", "F", "F", "F", "F", "F", "F", "F", "F", "F", "F", "F", "F", "Y", "Y", "F", "F", "F", "F", "Y", "Y", "Y", "Y", "F", "F", "F", "F", "Y", "Y", "F", "F", "F", "F", "F", "F", "F", "F", "Ag", "Ag", "Ag", "Ag", "Ag", "Ag", "Ag", "Ag", "Ag", "Ag", "Ag", "Ag", "Ag", "Ag", "Ag", "Ag", "Ag", "Ag", "Ag", "Ag", "Ag", "Ag", "Ag", "Ag", "Ag", "Ag", "Ag", "Ag", "Ag", "Ag", "Ag", "Ag", "Ag", "Ag", "Ag", "Ag", "Ag", "Ag", "Ag", "Ag", "Ag", "Ag", "Ag", "Ag", "Ag", "Ag", "Ag", "Ag", "Ag", "Ag", "Ag", "Ag", "Ag", "Ag", "Ag", "Ag", "Ag", "Ag", "Ag", "Ag", "Ag", "Ag", "Ag", "Ag"], "positions_angstrom": [[-0.987, 6.795, 5.5], [1.465, 14.518, 5.5], [1.054, 1.328, 5.818], [3.506, 9.052, 5.818], [6.737, 3.662, 6.091], [1.482, 11.386, 6.091], [4.523, 5.338, 6.112], [-0.733, 13.062, 6.112], [4.762, 7.451, 6.529], [-0.494, 15.174, 6.529], [2.615, 3.462, 6.693], [5.067, 11.185, 6.693], [4.141, 1.261, 6.56], [-1.115, 8.984, 6.56], [0.454, 7.324, 7.004], [2.905, 15.047, 7.004], [4.776, 3.373, 7.166], [-0.479, 11.096, 7.166], [6.476, 1.601, 7.388], [1.22, 9.324, 7.388], [2.681, 6.955, 7.369], [-2.574, 14.678, 7.369], [0.62, 2.959, 7.475], [3.072, 10.682, 7.475], [0.86, 5.274, 7.773], [3.312, 12.997, 7.773], [6.22, 6.739, 8.098], [0.965, 14.462, 8.098], [2.011, 1.221, 8.188], [4.463, 8.944, 8.188], [6.459, 3.982, 8.595], [1.204, 11.705, 8.595], [4.11, 4.926, 8.676], [-1.146, 12.649, 8.676], [0.817, 7.484, 9.17], [3.269, 15.207, 9.17], [4.42, 2.166, 9.217], [-0.836, 9.89, 9.217], [1.962, 3.548, 9.325], [4.414, 11.272, 9.325], [2.243, 5.787, 9.659], [4.695, 13.51, 9.659], [0.08, 1.859, 9.786], [2.531, 9.582, 9.786], [4.093, 7.111, 9.885], [-1.162, 14.834, 9.885], [5.788, 5.578, 10.058], [0.533, 13.301, 10.058], [2.259, 1.57, 10.392], [4.714, 9.292, 10.388], [-1.285, 7.758, 10.59], [1.164, 15.484, 10.594], [0.276, 5.302, 10.651], [2.732, 13.023, 10.654], [5.817, 1.387, 10.823], [0.565, 9.111, 10.816], [6.114, 3.593, 11.15], [0.864, 11.318, 11.147], [3.648, 4.952, 11.264], [-1.597, 12.672, 11.256], [1.976, 7.38, 11.311], [4.43, 15.107, 11.315], [3.942, 2.254, 11.79], [-1.307, 9.972, 11.786], [1.587, 3.163, 11.9], [4.05, 10.885, 11.896], [6.042, 5.899, 12.279], [0.8, 13.626, 12.28], [1.846, 0.411, 12.371], [4.298, 8.122, 12.342], [7.184, 1.879, 12.715], [1.931, 9.602, 12.706], [-0.264, 4.174, 12.982], [2.21, 11.894, 12.972], [5.353, 0.204, 13.059], [0.098, 7.921, 13.051], [1.606, 5.514, 13.06], [4.073, 13.238, 13.058], [3.289, 3.811, 13.312], [-1.942, 11.531, 13.306], [2.303, 7.545, 13.484], [4.765, 15.27, 13.492], [3.918, 5.947, 13.953], [-1.32, 13.666, 13.929], [5.442, 3.695, 13.799], [0.207, 11.428, 13.79], [5.776, 7.442, 13.922], [0.527, 15.155, 13.94], [3.526, 1.856, 14.35], [-1.673, 9.571, 14.348], [1.3, 3.504, 14.445], [3.798, 11.215, 14.438], [-0.659, 5.763, 14.584], [1.83, 13.474, 14.571], [1.354, 0.511, 14.894], [3.816, 8.297, 14.811], [4.735, 13.885, 17.088], [9.713, 12.916, 17.062], [6.994, 11.954, 17.078], [5.129, 16.79, 17.086], [2.473, 15.793, 17.041], [7.481, 14.818, 17.165], [2.902, 18.712, 17.036], [7.917, 17.724, 17.052], [3.344, 21.606, 17.105], [8.336, 20.635, 17.084], [5.645, 19.665, 17.032], [3.791, 24.481, 17.055], [1.069, 23.51, 17.173], [6.053, 22.585, 17.054], [1.475, 26.448, 17.032], [6.462, 25.457, 17.077], [6.383, 13.504, 19.408], [3.667, 12.539, 19.372], [8.666, 11.583, 19.373], [6.827, 16.424, 19.385], [4.124, 15.445, 19.391], [9.128, 14.474, 19.403], [4.553, 18.351, 19.361], [1.84, 17.369, 19.375], [5.008, 21.216, 19.381], [2.286, 20.256, 19.382], [7.272, 19.29, 19.366], [5.431, 24.127, 19.395], [2.727, 23.162, 19.397], [7.695, 22.194, 19.403], [3.139, 26.052, 19.361], [0.432, 25.112, 19.382], [8.06, 13.147, 21.68], [5.345, 12.182, 21.68], [2.63, 11.216, 21.68], [8.497, 16.043, 21.68], [5.782, 15.078, 21.68], [3.068, 14.112, 21.68], [6.22, 17.974, 21.68], [3.505, 17.009, 21.68], [6.658, 20.87, 21.68], [3.943, 19.905, 21.68], [1.228, 18.939, 21.68], [7.096, 23.766, 21.68], [4.38, 22.801, 21.68], [1.666, 21.836, 21.68], [4.818, 25.697, 21.68], [2.103, 24.732, 21.68], [4.732, 13.79, 24.033], [9.724, 12.825, 24.033], [7.009, 11.86, 24.033], [5.169, 16.687, 24.033], [2.454, 15.721, 24.033], [7.447, 14.756, 24.033], [2.892, 18.618, 24.033], [7.884, 17.652, 24.033], [3.33, 21.514, 24.033], [8.322, 20.548, 24.033], [5.607, 19.583, 24.033], [3.767, 24.41, 24.033], [1.052, 23.445, 24.033], [6.045, 22.479, 24.033], [1.49, 26.341, 24.033], [6.482, 25.375, 24.033]]}, "run_times": ["search of a film's placings with PET-MAD (160 atoms): 89 s on 16 vCPUs (AMD EPYC).", "r²SCAN+rVV10 relaxation of a slab, 5 runs (64 to 160 atoms): 87 to 498 s each on 16 vCPUs (AMD EPYC).", "r²SCAN+rVV10 levels of a slab (160 atoms): 138 s on 16 vCPUs (AMD EPYC)."]}